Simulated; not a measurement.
{"conductor": "NiAl (CsCl type)", "boundary": "Σ3 (112)[1-10] symmetric tilt boundary", "disorientation_deg": 60.0, "guest": "Cl in place of Al", "series": ["The resistance that guests add to the Σ3 (112)[1-10] symmetric tilt boundary of NiAl (CsCl type)", "The resistance that Cl adds to conductors' grain boundaries"], "method": "Landauer transmission at zero bias between two semi-infinite perfect crystals, from plane-wave PAW DFT in our DFT code, in r²SCAN, PBEsol and LAK (the meta-GGA of Lebeda, Aschebrock and Kümmel), all on one structure. The junction's potential comes from a slab of 86 atoms, with about 15 Å or more of each crystal, k-points that span 38 Å or more, a Gaussian smearing of 0.1 eV and no search for lower electronic states. Each crystal's potential comes from a bulk run of its own. The plane waves fade out smoothly around 480 eV in r²SCAN, 390 eV in PBEsol and 570 eV in LAK. The conductance per area, G, is averaged over the electrons' energies at 300 K, with the atoms at rest, and is summed over 648 inequivalent k-points in r²SCAN, which the program refined. With G₁ and G₂ the perfect crystals' ballistic conductances, the specific resistance is 1/G − (1/G₁ + 1/G₂)/2, a formula that takes the arriving electrons' directions to be randomised. 1 fΩ m² is 10⁻¹⁵ Ω m². Those sizes and methods are of the cell with 4.98 guests per nm². The clean boundary has the same cutoffs, in its own repeat.", "structure_found_by": "The clean boundary is flat, ordered and at 0 K. 1,011 trials on interatomic potentials, ranked by the learned potential PET-MAD, proposed its forms, at the crystal's own composition. r²SCAN relaxed the best in a periodic bicrystal, whose boundaries are about 13 Å apart, and this is the lowest that ended soundly, or the simplest that ties with it. It was then set between two perfect crystals at r²SCAN's lattice, which were held at the offset of that bicrystal's grains, and r²SCAN relaxed the 20 Å between them again, in a slab with about 7 Å or more of each. At 1.24 guests per nm², a learned potential proposed the guest's sites, r²SCAN relaxed 4 of them, and the lowest sound one was taken. Each denser cell starts from that site in a smaller repeat, with no new search, so it needn't be the lowest form at its coverage, and whether it would form wasn't calculated. Every cell was relaxed as a bicrystal with guests at one of its two boundaries, whose grains could part and slide, and then between perfect crystals as the clean one was. The guests are an ordered array, and not a random one. The dilute guest had no moment over 0.1 μB, so no cell has spin.", "tests": "On 15 ordered grain boundaries in 11 conductors, 25 Å of each crystal in the slab changed the resistance by at most 0.5%. Relaxing a region about 10 Å thicker around each of those boundaries changed its resistance by at most 2%. As a second code, SIESTA with TBtrans repeated 200 of our smaller ordered boundaries in PBEsol, on the same structures and by the same formula. Of those, 95 had a guest, and 183 were drawn at random. It gave no result on 2 more. Our DFT code's whole resistance differed from SIESTA's by a median 1.3%, and by at most 20%. In seven null tests, in which the guest was the host's own atom in a shaken supercell, the resistance came within 1.5% of the clean boundary's, and our margin for a real change is twice that. Without the refined run, what the guests add in the main method moved by a median 0.2% of the clean boundary's resistance, and by at most 3%, in 51 cells of 19 cases. A null test at copper's coherent twin was then 3.6% off, so without that run the margin is 7% at a boundary that reflects under a tenth.", "lab_check": "We found no usable measurement of what a known amount of an impurity adds to a boundary's resistance. On elemental metals' clean boundaries this method missed its lab check, as in earlier studies, since real polycrystals resisted up to several times as much.", "the_dilute_site": {"about": "In r²SCAN, PBEsol and RPBE, on r²SCAN's structures, scaled to each method's lattice, at a fixed length and at 0 K. A negative energy favours the boundary over the guest's lowest such site in the bulk. In 20 tests, twice the area moved such an energy by about 0.04 eV on average (3 to 6% of the mean size), and by 0.2 eV at most. The lab check above isn't of these energies.", "sort": "in place of Al", "distance_from_the_boundary's_plane_A": 1.2}, "by_coverage": [{"guests_per_nm2": 1.24, "guests'_spacing_along_their_rows_and_between_those_A": [9.5, 8.5], "doubts": ["Some of these results are doubtful; see the notes after them."], "results": {"r²SCAN": {"specific_resistance_fOhm_m2": 0.442, "conductance_per_fOhm_m2": 0.7158, "perfect_crystal's_ballistic_conductance_per_fOhm_m2": 1.05, "percent_of_channels_reflected": 31.6, "program's_estimate_of_the_k_sum's_error_in_the_conductance_percent": 0.8}, "PBEsol": {"specific_resistance_fOhm_m2": 0.432, "conductance_per_fOhm_m2": 0.7228, "perfect_crystal's_ballistic_conductance_per_fOhm_m2": 1.05, "percent_of_channels_reflected": 31.2, "program's_estimate_of_the_k_sum's_error_in_the_conductance_percent": 0.9}, "LAK": {"specific_resistance_fOhm_m2": 0.457, "conductance_per_fOhm_m2": 0.7072, "perfect_crystal's_ballistic_conductance_per_fOhm_m2": 1.05, "percent_of_channels_reflected": 32.3, "program's_estimate_of_the_k_sum's_error_in_the_conductance_percent": 0.7}}, "clean_boundary's_specific_resistance_fOhm_m2": {"r²SCAN": 0.291, "PBEsol": 0.281, "LAK": 0.306}, "added_resistance_fOhm_m2": {"r²SCAN": 0.151, "PBEsol": 0.151, "LAK": 0.151}, "added_as_percent_of_the_clean": {"r²SCAN": 52, "PBEsol": 54, "LAK": 49}, "agreement": "All 3 methods with a value have it raise the resistance, by 49% to 54%.", "in_r²SCAN": {"guest's_neighbours_within_1.25_times_its_shortest_bonds_A": {"Ni": [2.32, 2.33, 2.34, 2.52, 2.9], "Al": [2.52, 2.55, 2.85]}, "widening_over_the_clean_boundary_A": 0.03, "grains'_slide_from_the_start_A": 0.06, "largest_change_in_a_distance_under_3.5_A_from_the_start_A": 0.04, "guest's_Bader_charge_e": -0.83}, "notes_on_the_results": {"doubts": ["In r²SCAN and PBEsol and LAK this cell or the clean one lacks the second, refined self-consistent run, so their difference is less sure."]}}, {"guests_per_nm2": 2.49, "guests'_spacing_along_their_rows_and_between_those_A": [6.4, 6.3], "doubts": ["Some of these results are doubtful; see the notes after them."], "results": {"r²SCAN": {"specific_resistance_fOhm_m2": 0.594, "conductance_per_fOhm_m2": 0.6457, "perfect_crystal's_ballistic_conductance_per_fOhm_m2": 1.05, "percent_of_channels_reflected": 38.4, "program's_estimate_of_the_k_sum's_error_in_the_conductance_percent": 0.8}, "PBEsol": {"specific_resistance_fOhm_m2": 0.583, "conductance_per_fOhm_m2": 0.6516, "perfect_crystal's_ballistic_conductance_per_fOhm_m2": 1.05, "percent_of_channels_reflected": 38.0, "program's_estimate_of_the_k_sum's_error_in_the_conductance_percent": 0.8}, "LAK": {"specific_resistance_fOhm_m2": 0.607, "conductance_per_fOhm_m2": 0.6398, "perfect_crystal's_ballistic_conductance_per_fOhm_m2": 1.05, "percent_of_channels_reflected": 38.8, "program's_estimate_of_the_k_sum's_error_in_the_conductance_percent": 0.7}}, "clean_boundary's_specific_resistance_fOhm_m2": {"r²SCAN": 0.291, "PBEsol": 0.281, "LAK": 0.306}, "added_resistance_fOhm_m2": {"r²SCAN": 0.304, "PBEsol": 0.302, "LAK": 0.3}, "added_as_percent_of_the_clean": {"r²SCAN": 104, "PBEsol": 108, "LAK": 98}, "agreement": "All 3 methods with a value have it raise the resistance, by 98% to 108%.", "in_r²SCAN": {"guest's_neighbours_within_1.25_times_its_shortest_bonds_A": {"Ni": [2.31, 2.31, 2.33, 2.51], "Al": [2.48, 2.59, 2.85]}, "widening_over_the_clean_boundary_A": 0.09, "grains'_slide_from_the_start_A": 0.16, "largest_change_in_a_distance_under_3.5_A_from_the_start_A": 0.18, "guest's_Bader_charge_e": -0.83}, "notes_on_the_results": {"doubts": ["In r²SCAN and PBEsol and LAK this cell or the clean one lacks the second, refined self-consistent run, so their difference is less sure."]}}, {"guests_per_nm2": 4.98, "guests'_spacing_along_their_rows_and_between_those_A": [4.0, 5.0], "doubts": ["Some of these results are doubtful; see the notes after them."], "results": {"r²SCAN": {"specific_resistance_fOhm_m2": 1.2, "conductance_per_fOhm_m2": 0.4646, "perfect_crystal's_ballistic_conductance_per_fOhm_m2": 1.05, "percent_of_channels_reflected": 55.6, "program's_estimate_of_the_k_sum's_error_in_the_conductance_percent": 0.7}, "PBEsol": {"specific_resistance_fOhm_m2": 1.13, "conductance_per_fOhm_m2": 0.4792, "perfect_crystal's_ballistic_conductance_per_fOhm_m2": 1.05, "percent_of_channels_reflected": 54.4, "program's_estimate_of_the_k_sum's_error_in_the_conductance_percent": 0.7}, "LAK": {"specific_resistance_fOhm_m2": 1.24, "conductance_per_fOhm_m2": 0.4556, "perfect_crystal's_ballistic_conductance_per_fOhm_m2": 1.04, "percent_of_channels_reflected": 56.4, "program's_estimate_of_the_k_sum's_error_in_the_conductance_percent": 0.7}}, "clean_boundary's_specific_resistance_fOhm_m2": {"r²SCAN": 0.291, "PBEsol": 0.281, "LAK": 0.306}, "added_resistance_fOhm_m2": {"r²SCAN": 0.906, "PBEsol": 0.854, "LAK": 0.931}, "added_as_percent_of_the_clean": {"r²SCAN": 311, "PBEsol": 304, "LAK": 304}, "agreement": "All 3 methods with a value have it raise the resistance, by 304% to 311%.", "in_r²SCAN": {"guest's_neighbours_within_1.25_times_its_shortest_bonds_A": {"Ni": [2.23, 2.26, 2.34], "Al": [2.35, 2.67, 2.77]}, "widening_over_the_clean_boundary_A": 0.43, "grains'_slide_from_the_start_A": 0.37, "largest_change_in_a_distance_under_3.5_A_from_the_start_A": 0.49, "guest's_Bader_charge_e": -0.88}, "notes_on_the_results": {"doubts": ["From its start at the searched site the grains slid by 0.4 Å, and neighbours' distances changed by up to 0.5 Å. So the boundary has changed its form, and the added resistance includes that.", "In r²SCAN and PBEsol and LAK this cell or the clean one lacks the second, refined self-consistent run, so their difference is less sure."]}}], "the_boundary": {"about": "In r²SCAN, for the clean boundary in the periodic bicrystal. A bond joins unlike atoms within 3.1 Å. An atom is disturbed if its neighbours lie, as a root mean square, over a tenth of the shortest bond from their places in either grain.", "lattice_constants_A": [2.864, 2.864, 2.864], "energy_J_m2": 0.427, "excess_volume_A3_per_A2": 0.12, "repeat's_area_A2": 20.1, "the_boundary's_plane_is": "a mirror", "disturbed_atoms_per_nm2": 29.9, "net_bonds_missing_per_nm2": 10.0, "shortest_distances_A": {"bicrystal": {"Al–Al": 2.61, "Al–Ni": 2.43, "Ni–Ni": 2.52}, "bulk": {"Al–Al": 2.86, "Al–Ni": 2.48, "Ni–Ni": 2.86}}}, "structure_at_4.98_guests_per_nm2": {"guest's_place_among_the_atoms_between_counted_from_0": 15, "repeat_in_the_plane_A": [[4.05, 0.0, 0.0], [0.0, 4.9602, 0.0]], "lower_crystal": {"fills_the_heights_below_A": 2.958, "vectors_A": [[4.05, 0.0, 0.0], [0.0, 4.9602, 0.0], [-2.025, 1.6534, 1.1691]], "atoms_A": [["Ni", 0.992, 3.315, 3.542], ["Al", 0.992, 4.142, 5.88]]}, "atoms_between_A": [["Al", 0.994, 0.833, 3.543], ["Ni", 0.99, 3.309, 3.547], ["Al", 3.017, 2.484, 4.716], ["Ni", 3.021, 0.004, 4.706], ["Al", 0.991, 4.139, 5.872], ["Ni", 0.996, 1.664, 5.888], ["Al", 3.008, 0.837, 7.047], ["Ni", 3.011, 3.33, 7.054], ["Ni", 0.96, 4.951, 8.185], ["Al", 1.001, 2.481, 8.238], ["Ni", 3.02, 1.62, 9.331], ["Al", 3.036, 4.102, 9.441], ["Al", 1.085, 0.715, 10.497], ["Ni", 1.042, 3.325, 10.567], ["Ni", 2.913, 4.886, 11.857], ["Cl", 3.916, 2.033, 12.006], ["Al", 1.242, 3.894, 13.335], ["Ni", 1.223, 1.306, 13.614], ["Ni", 3.227, 4.67, 14.578], ["Al", 3.2, 2.176, 14.673], ["Ni", 1.171, 3.021, 15.698], ["Al", 1.194, 0.509, 15.825], ["Al", 3.21, 3.829, 16.936], ["Ni", 3.231, 1.335, 16.984], ["Al", 1.196, 2.184, 18.107], ["Ni", 1.187, 4.649, 18.134], ["Ni", 3.214, 3.003, 19.28], ["Al", 3.215, 0.52, 19.3], ["Al", 1.191, 3.832, 20.464], ["Ni", 1.191, 1.359, 20.466], ["Al", 3.216, 2.181, 21.627], ["Ni", 3.218, 4.661, 21.637], ["Al", 1.192, 0.521, 22.799], ["Ni", 1.191, 2.998, 22.798]], "upper_crystal": {"fills_the_heights_above_A": 23.383, "vectors_A": [[-4.05, 0.0, 0.0], [0.0, -4.9602, 0.0], [2.025, -1.6534, 1.1691]], "atoms_A": [["Ni", 1.191, 4.652, 18.122], ["Al", 1.191, 3.825, 20.46]]}}, "run_times": ["r²SCAN relaxation between two leads, in our DFT code, 4 runs (58 to 232 atoms): 9 to 21 s each on one H200.", "r²SCAN relaxation of a bicrystal and its third vector, in our DFT code, 4 runs (88 to 176 atoms): 10 to 12 s each on one H200.", "r²SCAN transmission in our DFT code, 2 runs (86 to 344 atoms): 40 to 308 s each on one H100.", "PBEsol transmission in our DFT code (344 atoms): 226 s on one H100.", "LAK transmission in our DFT code (344 atoms): 400 s on one H100.", "PBEsol transmission in our DFT code, 3 runs (86 to 172 atoms): 172 to 956 s each on 32 vCPUs (AMD EPYC, Intel Xeon).", "LAK transmission in our DFT code, 3 runs (86 to 172 atoms): 248 to 3,267 s each on 32 vCPUs (AMD EPYC, Intel Xeon).", "r²SCAN transmission in our DFT code, 2 runs (86 to 172 atoms): 290 to 1,000 s each on 32 vCPUs (AMD EPYC).", "r²SCAN relaxation of a bicrystal and its third vector, in our DFT code, 2 runs (44 atoms): 21 to 85 s each on 16 vCPUs (AMD EPYC)."]}